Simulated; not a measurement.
{"formula": "Hf3Nb2In3", "space_group": "Immm", "property": "electric field gradients and quadrupole couplings", "method": {"name": "r²SCAN", "program": "dft", "known_error": "In our tests on 74 crystals, 83 quadrupole couplings of various elements lay typically 10% from the measured ones, and within 25% four times in five, though small ones can be far off."}, "notes": ["The gradients are for atoms at rest. Vzz is the tensor's principal value of largest size. A coupling is the size of eQVzz/h, for the isotope's tabulated quadrupole moment Q (Stone, IAEA, INDC(NDS)-0833, 2021). A site's number counts its element's sites in the structure's order.", "Spin–orbit coupling is left out, which can move the gradients at and beside Hf and In. In our tests it moved some heavy elements' by next to nothing, and Bi's in Bi₂Se₃ by over half."], "caution": "Some of these results are doubtful; see the notes after them.", "values": {"sites": {"Hf1": {"Vzz_1e21_V_per_m2": 12.3, "asymmetry": 0.39, "isotope": "177Hf", "quadrupole_coupling_size_MHz": 1004, "highest_NQR_line_MHz": 212}, "Hf2": {"Vzz_1e21_V_per_m2": -14.3, "asymmetry": 0.52, "isotope": "177Hf", "quadrupole_coupling_size_MHz": 1165, "highest_NQR_line_MHz": 243}, "Nb": {"Vzz_1e21_V_per_m2": -2.44, "asymmetry": 0.87, "isotope": "93Nb", "quadrupole_coupling_size_MHz": 18.9, "highest_NQR_line_MHz": 2.94}, "In1": {"Vzz_1e21_V_per_m2": -12.2, "asymmetry": 0.41, "Vzz_axis": "along a", "isotope": "115In", "quadrupole_coupling_size_MHz": 229, "highest_NQR_line_MHz": 37.6}, "In2": {"Vzz_1e21_V_per_m2": 4.5, "asymmetry": 0.35, "Vzz_axis": "along c", "isotope": "115In", "quadrupole_coupling_size_MHz": 84.1, "highest_NQR_line_MHz": 13.9}}}, "structure": {"cell": {"a": 3.972, "b": 4.453, "c": 18.614}, "sites": [["Hf", "2a", 0, 0, 0], ["Hf", "4j", 0.5, 0, 0.3743], ["Nb", "4i", 0, 0, 0.2521], ["In", "2c", 0.5, 0.5, 0], ["In", "4j", 0.5, 0, 0.1333]], "relaxed_in": "r²SCAN", "starting_structure": "a calculated one from the Alexandria database"}, "ground_state": {"method": "r²SCAN", "program": "dft", "energy_above_hull_meV_per_atom": 43, "magnetic_order": "none"}, "notes_on_the_results": {"notes": ["By Löwdin's projections, In1's p orbital along the axis of Vzz holds 0.91 electrons, and the two across it 0.74 each on average; In2's p orbital along the axis of Vzz holds 0.81 electrons, and the two across it 0.84 each on average. These counts move charge from anions to cations, so they compare only between sites with like neighbours, and to about 0.03 electron. In our tests an imbalance of under 0.2 electron followed the gradient poorly.", "At Hf1, Hf2 and Nb, a coarser mesh of k-points may change the gradient by up to a quarter, or by 0.04 × 10²¹ V/m² where it is small.", "Where the asymmetry is near 1, Vzz's sign and axis say little.", "The remaining notes are on the crystal's structure and ground state.", "Another structure of this formula, one built by analogy with a form of Hf₃Nb₂Ga₃, in space group P6_3/mcm, lies 15 meV per atom below the crystal."]}, "run_times": {"this_property": ["r²SCAN single point with electric field gradients, 2 runs (8 atoms): 17 s (1,296 k-points) and 29 s (2,700 k-points) on 16 vCPUs (AMD EPYC).", "r²SCAN single point (8 atoms, 576 k-points): 40 s on 4 vCPUs (AMD EPYC).", "Together these used 15 vCPU-minutes."]}}